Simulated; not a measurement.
{"formula": "FeCo3P4", "space_group": "Pm", "property": "magnetic moments under pressure", "method": {"name": "r²SCAN, from cells of slightly less and more volume with the shape and atoms relaxed, at 0 K", "program": "dft", "known_error": "In our tests of r²SCAN on three strongly magnetic metals, the net moment's fall with pressure was within 12% of the measured one in two of them, but three times too small in YFe₂, and in 29 crystals whose d ln m/d ln V was 1 or more, another meta-GGA found no magnetic order in half, and typically differed by a factor of two in the rest."}, "caution": "The crystal's structure or ground state is in some doubt; see the notes after the results.", "structure": {"cell": {"a": 4.978, "b": 3.257, "c": 5.528, "beta": 90.14}, "sites": [["Fe", "1a", 0, 0, 0], ["Co", "1a", 0.4999, 0, 0.1004], ["Co", "1b", -0.0024, 0.5, 0.6011], ["Co", "1b", 0.497, 0.5, 0.5013], ["P", "1a", 0.3051, 0, 0.72], ["P", "1a", 0.8116, 0, 0.3794], ["P", "1b", 0.1853, 0.5, 0.2184], ["P", "1b", 0.6946, 0.5, 0.8841]], "relaxed_in": "r²SCAN", "starting_structure": "a calculated one from the Open Quantum Materials Database"}, "values": {"log_moment_slope_with_log_volume": null, "hydrostatic_bulk_modulus_GPa": 210}, "ground_state": {"method": "r²SCAN", "program": "dft", "energy_above_hull_meV_per_atom": 0, "magnetic_order": "ferromagnetic", "kind_of_order_is_decided_in_this_method": false}, "notes_on_the_results": {"notes": ["With 2% less and more volume (steps of 0.02 in ln V), and the shape and atoms relaxed, in the same magnetic order, the pressure changes by +4.41 and −4.00 GPa, which is a bulk modulus of 210 GPa. Each 1% of volume changes a by 0.30%, b by 0.36% and c by 0.34%, and the angles too.", "The moments are too weak for a slope, at 0.047 μB per atom. From the squeezed cell to the stretched one, the integral of the spin density's size is 0.045, 0.047 and 0.050 μB per atom.", "The remaining notes are on the crystal's structure and ground state.", "The magnetic order is undecided, since the lowest states are too close to rank with confidence. DFT often gives a metal weak moments that the real one lacks, so this one's may not be real."]}, "run_times": {"this_property": ["r²SCAN relaxation in a fixed cell, 7 runs (8 atoms, 924 k-points, spin-polarised): from 33 s (2 steps) to 66 s (5 steps) on 16 vCPUs (AMD EPYC), summing to 6.1 min."]}}